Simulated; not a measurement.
{"formula": "BaNbAsO6", "space_group": "P312", "property": "refractive index and optical absorption", "method": {"name": "r²SCAN by independent particles, moved to HSE06's gap, without excitons, local fields, phonons or spin–orbit coupling", "program": "dft", "known_error": "In our tests on 54 crystals with direct gaps over 1.2 eV, it missed the refractive index measured below the gap by 3% on average, while Abbe numbers were about a quarter too high, and absorption near the edge was often only half the measured."}, "notes": ["The onsets share the error of HSE06's gap. In our tests on 25 oxides of early transition metals to which it gave 2 to 4 eV, HSE06 missed the measured gap, mostly an edge of absorption, by 0.4 eV on average, and was usually too wide.", "The remaining notes are on the crystal's structure and ground state.", "The gap in r²SCAN is typically 20 to 30% too narrow, by our tests."], "values": {"refractive_index_at_long_wavelengths": 1.93, "electronic_permittivity": 3.72, "refractive_index_at_589_nm": 1.97, "refractive_index_at_589_nm_by_polarisation": {"across c": 2.01, "along c": 1.9}, "birefringence_at_long_wavelengths": 0.1, "birefringence_at_589_nm": 0.113, "abbe_number": 31, "onset_of_direct_absorption_at_1_per_μm_eV": 4.56, "onset_above_band_gap_eV": 0.84, "onset_of_direct_absorption_at_10_per_μm_eV": 5.04, "direct_absorption_at_589_nm_per_μm": 0, "efficiency_of_an_ideal_solar_cell_0.5_μm_thick_by_direct_absorption_percent": 0.0}, "structure": {"cell": {"a": 5.168, "c": 5.723}, "sites": [["Ba", "1a", 0, 0, 0], ["Nb", "1d", "1/3", "2/3", 0.5], ["As", "1f", "2/3", "1/3", 0.5], ["O", "6l", 0.4022, 0.021, 0.3136]], "relaxed_in": "r²SCAN", "starting_structure": "a calculated one from the Alexandria database"}, "ground_state": {"method": "r²SCAN", "program": "dft", "energy_above_hull_meV_per_atom": 74, "magnetic_order": "none"}, "notes_on_the_results": {"notes": ["Every transition is moved up by 1.09 eV, which makes the least direct gap 3.71 eV, as in HSE06. That is also its band gap.", "The transition across r²SCAN's least direct gap, at Γ, is weak: its Kane energy 2|p|²/m is 0.04 eV, as a mean over polarisations (0.00 across c and 0.11 along c). The first transition at that point whose mean Kane energy is 1 eV or more lies 1.49 eV higher.", "Direct absorption that is under 1 per μm, but can still matter in a thick piece, begins at the least direct gap of 3.71 eV.", "Some polarisation reaches 1 per μm at 4.50 eV, and at 4.75 eV all of them do, a spread of 0.25 eV. By axis, it is first reached at 4.50 eV across c and 4.75 eV along c.", "Up to 11 eV, the mean ε₂, smoothed by 0.1 eV, has peaks of 4.2 at 6.4 eV, 4.9 at 9.4 eV and 4.8 at 10.1 eV.", "The remaining notes are on the crystal's structure and ground state.", "The crystal lies 74 meV per atom above another structure of this formula, one built by analogy with a form of BaVAsO₆, in space group P2_1/c."]}, "run_times": {"this_property": ["HSE06 single point with band energies (9 atoms, 81 k-points, bands at 4 k-points): 23 s on 16 vCPUs (AMD EPYC).", "r²SCAN single point with independent-particle optics (9 atoms, 150 k-points, 75-point k-mesh for the optics, 76 bands, k·p interpolation between the k-points): 31 s on 4 vCPUs (AMD EPYC).", "r²SCAN single point with independent-particle optics (9 atoms, 150 k-points, 1 k-point for the optics, 26 empty bands): 13 s on 4 vCPUs (AMD EPYC).", "Together these used 9.1 vCPU-minutes."]}}